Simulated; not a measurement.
{"formula": "HfNb3O6", "space_group": "R-3", "property": "point defect", "of": {"defect": "N on O's site", "site": ["O", "18f", 0.0222, 0.204, 0.6726]}, "method": {"name": "HSE06 supercell at one k-point, with the atoms held where r²SCAN left them after a search in PBEsol, and corrected for its size", "program": "VASP 6.6.1, with our DFT code for the band gap and the permittivities, and pydefect 0.10.1 for the correction", "known_error": "Only two deep acceptors' levels were checked, which were 0.06 and 0.13 eV deeper than measured."}, "notes": ["Only the nearest neighbours are listed, so longer bonds may be left out.", "The remaining notes are on the crystal's structure and ground state.", "The gap in r²SCAN is typically 20 to 30% too narrow, by our tests."], "caution": "Some of these results are doubtful; see the notes after them.", "structure": {"cell": {"a": 8.152, "c": 14.552}, "sites": [["Hf", "6c", 0, 0, 0.2246], ["Nb", "18f", 0.0212, 0.21, 0.4226], ["O", "18f", 0.0222, 0.204, 0.6726], ["O", "18f", 0.0818, 0.5044, 0.8305]], "relaxed_in": "r²SCAN", "starting_structure": "a guess, made by putting other elements into another crystal's structure, and relaxing or resizing it with learned potentials"}, "values": {"host_band_gap_eV": 2.0, "stable_charges": null, "transition_levels": null}, "ground_state": {"method": "r²SCAN", "program": "our DFT code", "energy_above_hull_meV_per_atom": 0, "magnetic_order": "none"}, "notes_on_the_results": {"notes": ["Charges from +1 to −1 were calculated, in a supercell of 80 atoms whose images lie 10.6 Å apart. There, at one k-point, VASP relaxed seven defect structures with PBEsol, and then, with r²SCAN, the best at each charge that the defect held. A relaxation stops, often at its first step in the second functional, once it is predicted to gain under 4 meV more in the first or 8 meV in the second, and that gain is counted. One that runs out of steps may have up to 50 meV left. The size correction (after Kumagai and Oba) uses a static permittivity of 12.9 to 13.1 by axis. Of two sites it is on the one that is lowest at a charge of −1, by 0.34 eV in PBEsol. Its other charges were started only there, and on another site its levels may differ.", "VASP then ran HSE06 on two of the defect's structures and on the perfect cell, with the atoms held. Those are the states that were stable in r²SCAN or might become so, and the hybrid hasn't tested any other charge. The valence-band top is the perfect cell's highest level, moved by r²SCAN's step from its k-point to the true top, and the gap of 2.0 eV is HSE06's by our DFT code. These values leave out spin–orbit coupling, which hardly changes the ground state's gap.", "A charge of +1 isn't counted, since its last carriers may belong to the host, and stay near the defect only in so small a cell. But it may be a real state of the defect.", "As the Fermi level rises through the gap, the defect's charge seems to go from +1 to −1. (+1/−1) isn't settled: at a charge of 0, its hole might trap itself in so polar a crystal, and no distortion that would trap it was calculated. The charge of +1 may not be stable at all, since the state at a charge of 0 may lie lower.", "Counting from the valence-band top, the study from r²SCAN's energies, in the same gap, has (0/−1) not settled.", "At a charge of −1, it has 3 Nb at 2.07 to 2.22 Å and 1 Hf at 2.13 Å, where O had 3 Nb at 2.11 to 2.30 Å and 1 Hf at 2.18 Å. At a charge of +1, it has 3 Nb at 2.01 to 2.18 Å and 1 Hf at 2.19 Å, where O had 3 Nb at 2.11 to 2.30 Å and 1 Hf at 2.18 Å.", "These further numbers aren't settled. By HSE06's own states, at +1 and −1, (+1/−1) lies 0.26 eV above the valence-band top. The energy of so spread a hole depends on the cell. At its one k-point, the perfect crystal's highest filled level lies 0.11 eV below the valence-band top, and the hole gains up to 0.12 eV by exchange with itself."]}, "run_times": {"this_property": ["Our DFT code, r²SCAN single point (20 atoms, 50 k-points): 10 s on 4 vCPUs (Intel Xeon).", "Our DFT code, HSE06 single point with band energies (20 atoms, 4×4×4 k-mesh, bands at 1 k-point): 80 s on 16 vCPUs (Intel Xeon).", "Our DFT code, r²SCAN single point with band energies (20 atoms, 81 k-points, bands at 4 k-points): 19 s on 4 vCPUs (Intel Xeon).", "Our DFT code, r²SCAN DFPT Γ-point phonons, permittivity and Born charges with their ground state (20 atoms, 80 k-points, 6×6×6 k-mesh for the field's response in a reduced basis): 13 min on 16 vCPUs (Intel Xeon).", "pydefect, finite-size charge corrections, 9 runs: 2 to 3 s each on 4 vCPUs (Intel Xeon), summing to 19 s.", "Its runs, timed or not, include those on the perfect crystal, and the semilocal search for the defect's structures."]}}